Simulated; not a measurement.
{"formula": "Hg2ZnTe3", "space_group": "Cc", "property": "surface energy and band edges", "of": {"face": "(1 1 0)", "terminations": ["Hg, with Te at 0.35 Å and Hg at 1.08 Å beneath it as cut", "Te, with Hg at 0.17 Å and Te at 1.09 Å beneath it as cut"]}, "method": {"name": "r²SCAN+rVV10 on a slab, with HSE06 for the band edges that are marked so", "program": "dft", "known_error": "We haven't tested such a face's values against measurement."}, "notes": ["The surface stress is rough: in our test on one face of a metal, it went from 0.8 to 1.9 N/m with the mesh and the thickness.", "The cut breaks 8.3 Hg–Te (2.82 to 2.83 Å) bonds per nm², for the two new faces together.", "The slab's two sides differ, so its energy and stress are their means, and any pair of numbers is in the order of the terminations.", "The slab is bare and stoichiometric. A learned potential (PET-OMat) chose its cut and starting positions, from which r²SCAN+rVV10 relaxed it, with its middle held. A reconstruction may have been missed.", "The remaining notes are on the crystal's structure and ground state.", "With spin–orbit coupling a gap in r²SCAN+rVV10 is usually too narrow, so it needn't be nearer the real one than the gap without."], "caution": "Some of these results are doubtful; see the notes after them.", "structure": {"cell": {"a": 7.79, "b": 13.539, "c": 7.785, "beta": 109.25}, "sites": [["Hg", "4a", 0, 0.0847, 0], ["Hg", "4a", 0.0037, 0.2551, 0.4996], ["Zn", "4a", 0.0009, 0.42, 0.9984], ["Te", "4a", 0.1163, 0.4261, 0.3588], ["Te", "4a", 0.1212, 0.2603, 0.8824], ["Te", "4a", 0.1428, 0.0846, 0.3833]], "relaxed_in": "r²SCAN+rVV10", "starting_structure": "a calculated one from the Alexandria database", "slab": {"atoms": 36, "thickness_A": 19.4, "surface_cell": {"a": 7.79, "b": 7.81, "gamma": 80.5}}}, "values": {"mean_surface_energy_J_per_m2": 0.42, "ionisation_energy_eV": null, "electron_affinity_eV": null, "mean_tensile_surface_stress_averaged_over_directions_N_per_m": 0.0, "outer_atoms_move_out_from_slab_middle_A": [{"Hg": -1.05}, {"Te": 0.05}]}, "ground_state": {"method": "r²SCAN+rVV10", "program": "dft", "energy_above_hull_meV_per_atom": 5, "magnetic_order": "none"}, "notes_on_the_results": {"notes": ["Those differ slightly, which adds to the error of any difference between the runs, and can by itself fail a check.", "Once relaxed, the slab seems to have an electric field inside, which tilts its levels from one face to the other. So its levels are unreliable, and aren't given as values.", "Relaxing moves Hg atoms by up to 1.2 Å, so the values are of a face that has rearranged, and may no longer end as it was cut.", "The slab has next to no gap, because its faces have states of their own or charge passes between them. Moments or a larger reconstruction could open a gap and lower the energy.", "The values leave out spin–orbit coupling, which takes the crystal's gap from 0.21 to 0.00 eV, and can move both band edges. If it inverts the bands, the real face may have states that cross the gap.", "Another cut of this face gives 0.44 J/m², as the mean of its two sides.", "The remaining notes are on the crystal's structure and ground state.", "In r²SCAN+rVV10, a gap as narrow as this crystal's is often half the real one, or less."]}, "run_times": {"this_property": ["The learned potential PET-OMat, first guess at the structure, which DFT may not use (12 atoms): 8 s on 4 vCPUs (Intel Xeon).", "The learned potential PET-OMat, screening and relaxations of candidate slabs, 3 runs (at most 128 atoms): from 96 s (1 face) to 3.7 min (14 faces) on 16 vCPUs, summing to 7.6 min.", "r²SCAN+rVV10 single point, 6 runs: from 38 s (12 atoms, 80 k-points) to 1.9 min (36 atoms, 16 k-points, cell with vacuum) on 4 vCPUs, summing to 7.4 min.", "r²SCAN+rVV10 single point (36 atoms, 16 k-points, cell with vacuum): 75 s on 16 vCPUs (Intel Xeon).", "r²SCAN+rVV10 single point (96 atoms, 9 k-points, cell with vacuum): 7 s on one H100 GPU.", "r²SCAN+rVV10 relaxation in a fixed cell (24 atoms, 9 k-points, cell with vacuum, 4 steps): 4.8 min on 4 vCPUs (AMD EPYC 7R13).", "r²SCAN+rVV10 relaxation in a fixed cell, 2 runs (9 k-points, cell with vacuum, 6 steps): 5 s (24 atoms) and 6 s (36 atoms) on one H100 GPU.", "r²SCAN+rVV10 single point with band energies (36 atoms, 16 k-points, bands at 20 k-points, cell with vacuum): 6 s on one H100 GPU.", "r²SCAN+rVV10 single point with band energies, 2 runs (12 atoms, bands at 1 k-point): 27 s (36 k-points) and 40 s (60 k-points) on 4 vCPUs (Intel Xeon Platinum 8488C).", "HSE06 single point (12 atoms, 36 k-points): 19 s on 16 vCPUs (AMD EPYC).", "HSE06 single point with band energies (12 atoms, 36 k-points, bands at 5 k-points): 2.1 min on 16 vCPUs (Intel Xeon).", "HSE06 single point (24 atoms, 9 k-points, cell with vacuum): 16 min on 16 vCPUs (Intel Xeon).", "r²SCAN+rVV10 relaxation in a fixed cell, 9 runs (cell with vacuum): from 39 s (24 atoms, 9 k-points, 6 steps) to 3.3 min (96 atoms, 4 k-points, 6 steps) on 16 vCPUs (AMD EPYC), summing to 13 min.", "r²SCAN+rVV10 single point, 17 runs: from 13 s (24 atoms, 9 k-points, cell with vacuum) to 2.5 min (96 atoms, 9 k-points, cell with vacuum) on 16 vCPUs (AMD EPYC), summing to 19 min.", "r²SCAN+rVV10 single point with band energies, 4 runs (cell with vacuum): from 72 s (36 atoms, 16 k-points, bands at 20 k-points) to 6.2 min (96 atoms, 9 k-points, bands at 12 k-points) on 16 vCPUs (AMD EPYC), summing to 13 min.", "HSE06 single point, 4 runs (cell with vacuum): from 1.9 min (24 atoms, 9 k-points) to 6.0 min (60 atoms, 4 k-points) on 16 vCPUs (AMD EPYC), summing to 13 min.", "Together these used 23 vCPU-hours and 23 s of an H100.", "These runs were for 5 cuts of its faces together."]}}